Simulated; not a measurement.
{"formula": "CsK2MnCl6", "space_group": "P2_1/c", "property": "relaxed structure and formation energy", "method": {"name": "r²SCAN+U+rVV10 (U = 1.7 eV on Mn)", "program": "dft", "known_error": "On oxides and halides with a U in our tests, it missed measured formation enthalpies by 0.03 eV per atom and volumes by 2% on average. Its competing phases and elements may have used any of our builds. Put on one zero, their energies agreed within 0.13 meV per atom in nine of ten, but about one magnetic run in fifty ended in another state."}, "notes": ["A learned potential took the relaxation's first steps, and DFT finished it. No distortion of lower symmetry was looked for, except any that an order of spins or orbitals brings, so the crystal may be unstable against one.", "The hull is built from a list of measured and predicted phases of these elements, in the same method. Most of those were relaxed by a learned potential and then loosely by DFT, which in a few left the potential's cell as it was.", "The energies of the metals with a U, and of O₂, F₂ and Cl₂, each have a shift that is fitted to measured formation enthalpies.", "A label such as Cl1 counts that element's sites, in the structure's order.", "The formation energy is relative to bcc Cs, bcc K, Mn's fitted energy and Cl₂'s fitted energy.", "Our list of phases has no other structure of this formula, so none was compared.", "In our tests on five chlorides and bromides, the gap in r²SCAN with a U was up to 1.5 eV too narrow.", "r²SCAN+U+rVV10 can choose the wrong magnetic order, or give one to a crystal that really has none."], "caution": "Some of these results are doubtful; see the notes after them.", "values": {"formation_energy_eV_per_atom": -1.858, "energy_above_hull_meV_per_atom": 63, "band_gap_eV": 0.76, "gap_is_direct": false, "least_direct_gap_eV": 0.8, "density_g_per_cm3": 2.68, "volume_Å3_per_atom": 29.63, "magnetic_order": "ferromagnetic", "kind_of_order_is_decided_in_this_method": false, "net_moment_μB_per_formula_unit": 4.0, "dimensions_of_bonding": 3, "is_polar": false, "nearest_neighbours_Å": {"Mn–Cl": 2.32, "K–Cl": 3.05, "Cs–Cl": 3.31}, "neighbours": {"Cs": "6 Cl (2 at 3.31, 2 at 3.44 and 2 at 3.48 Å) [CsCl₆ octahedron, angles 71 to 109°; 2 more Cl at 4.29 Å]", "K": "7 Cl at 3.05 to 3.52 Å", "Mn": "6 Cl (2 at 2.32, 2 at 2.33 and 2 at 2.61 Å) [MnCl₆ octahedron, uneven bonds]", "Cl1": "1 Mn at 2.33 Å, 3 K (1 at 3.21, 1 at 3.24 and 1 at 3.52 Å) and 1 Cs at 3.31 Å", "Cl2": "1 Mn at 2.61 Å, 2 K at 3.05 and 3.10 Å and 1 Cs at 3.48 Å", "Cl3": "1 Mn at 2.32 Å, 2 K at 3.10 and 3.12 Å and 1 Cs at 3.44 Å"}, "lowest_mixture_of_other_formulas": [{"formula": "K4MnCl6", "space_group": "R-3c", "share_of_atoms": 0.55, "formation_energy_eV_per_atom": -2.097, "structure_is_by_analogy": true}, {"formula": "Cs2MnCl6", "space_group": "Fm-3m", "share_of_atoms": 0.45, "formation_energy_eV_per_atom": -1.705, "structure_is_from": "the Materials Project"}], "energy_above_that_mixture_meV_per_atom": 63}, "structure": {"cell": {"a": 7.3, "b": 8.13, "c": 11.738, "beta": 121.72}, "sites": [["Cs", "2a", 0, 0, 0], ["K", "4e", 0.1996, 0.0687, 0.7334], ["Mn", "2d", 0.5, 0, 0.5], ["Cl", "4e", 0.2077, 0.1548, 0.4665], ["Cl", "4e", 0.2382, 0.7452, 0.8759], ["Cl", "4e", 0.4532, 0.101, 0.3016]], "relaxed_in": "r²SCAN+U+rVV10 (U = 1.7 eV on Mn)", "before_relaxation": {"source": "a calculated one from the Alexandria database", "space_group": "P2_1/c", "cell": {"a": 7.412, "b": 8.219, "c": 12.563, "beta": 122.31}, "sites": [["Cs", "2a", 0, 0, 0], ["K", "4e", 0.2007, 0.0518, 0.7271], ["Mn", "2d", 0.5, 0, 0.5], ["Cl", "4e", 0.2196, 0.153, 0.4764], ["Cl", "4e", 0.2298, 0.748, 0.8834], ["Cl", "4e", 0.4351, 0.0975, 0.3096]]}}, "notes_on_the_results": {"notes": ["The magnetic order is undecided, since the lowest states are too close to rank with confidence. The spins lie 7.1 Å or more apart and hardly couple, so they would be paramagnetic at all but the lowest temperatures.", "The gap depends on the order: in r²SCAN+U+rVV10 and on the same k-points, another state, with opposed spins and no net moment, has a gap that is 0.11 eV wider.", "Occupations of the d shells' natural orbitals, out of 1 for each spin, with U = 1.7 eV on Mn: Mn, majority 1.00 × 3, 0.99, 0.60 and minority 0.24, 0.15, 0.06, 0.05 × 2.", "The electrons with a U may settle in several states, and this is the lowest that a search found in this cell.", "The band gap is indirect, from the zone-boundary point k = (0.5, 0, 0) to Γ. Both edges of the gap belong to the majority spin. The least direct gap within one spin lies at a point near k = (0.2, 0.2, −0.23). Here k is in the reciprocal axes of the conventional cell."]}, "run_times": {"relaxation_and_ground_state": ["The learned potential PET-OMat, first guess at the structure, which DFT may not use (20 atoms): 8 s on 4 vCPUs (AMD EPYC).", "r²SCAN+U+rVV10 single point, 21 runs (spin-polarised): from 6 s (20 atoms, 18 k-points) to 66 s (20 atoms, 54 k-points, light settings) on 16 vCPUs, summing to 9.1 min.", "r²SCAN+U+rVV10 single point, 2 runs (20 atoms, 12 k-points, spin-polarised, light settings): 24 to 33 s each on 4 vCPUs (Intel Xeon).", "r²SCAN+U+rVV10 search for the lowest filling of the orbitals, 2 runs (20 atoms, 4 k-points, spin-polarised, light settings): 50 to 54 s each on 4 vCPUs (Intel Xeon).", "r²SCAN+U+rVV10 relaxation, 4 runs (spin-polarised): from 14 s (20 atoms, 36 k-points, 2 steps) to 58 s (20 atoms, 36 k-points, 7 steps) on 16 vCPUs (Intel Xeon), summing to 2.9 min.", "r²SCAN+U+rVV10 single point with band energies, 2 runs (20 atoms, 72 k-points, spin-polarised): 26 s (bands at 65 k-points) and 2.6 min (bands at 88 k-points) on 16 vCPUs.", "Together these used 4.2 vCPU-hours."]}}